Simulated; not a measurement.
{"formula": "EuGdCuS3", "space_group": "Cmcm", "property": "Bader charges", "method": {"name": "r²SCAN, with Bader's analysis of the density", "program": "our DFT code", "known_error": "In our tests on over 100 crystals, our DFT code's and VASP's mean charges of an element differed by 0.01 e in the median, and by about 0.3 e at most, in perchlorates, where our DFT code's match a calculation with all the electrons."}, "notes": ["A Bader charge is not an oxidation state: in a salt it's usually smaller, and in an alloy it also counts how the atoms share the space.", "Our own script averages the atoms' charges, and gives any maximum of the density on a bond between two like atoms of a non-metal or metalloid to those atoms.", "The remaining notes are on the crystal's structure and ground state.", "r²SCAN can make the volume of a compound of divalent Eu 5% too small.", "r²SCAN puts europium's filled 4f states too high, so the real gap may be much wider than r²SCAN's.", "r²SCAN can choose the wrong magnetic order, or give one to a crystal that really has none."], "values": {"mean_charges_e": {"Eu": 1.53, "Gd": 1.87, "Cu": 0.39, "S": -1.26}, "mean_basin_volumes_Å3": {"Eu": 20.0, "Gd": 16.1, "Cu": 13.1, "S": 26.7}}, "structure": {"cell": {"a": 3.924, "b": 12.786, "c": 10.319}, "sites": [["Eu", "4c", 0, 0.2494, 0.25], ["Gd", "4a", 0, 0, 0], ["Cu", "4c", 0, 0.5257, 0.25], ["S", "4c", 0, 0.9209, 0.25], ["S", "8f", 0, 0.3605, 0.575]], "relaxed_in": "r²SCAN", "starting_structure": "a calculated one from the Open Quantum Materials Database"}, "ground_state": {"method": "r²SCAN", "program": "our DFT code", "energy_above_hull_meV_per_atom": 0, "magnetic_order": "antiferromagnetic"}, "run_times": {"this_property": ["Our DFT code, r²SCAN single point with Bader charges (24 atoms, 90 k-points, spin-polarised): 2.0 min on 16 vCPUs (Intel Xeon)."]}}